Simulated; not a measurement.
{"defect": "a dangling bond on N, backed by two Si", "passivant": "OH", "place": "2.0 Å into the amorphous SiO₂ from interface 2, Si(001) under nitrided SiO₂", "stack": "nitrided SiO₂ on Si(001)", "series": ["one dangling bond's passivants (at H146, a dangling bond on N, backed by two Si) in a stack of nitrided SiO₂ on Si(001), by the passivant", "OH on the dangling bonds in a stack of nitrided SiO₂ on Si(001)"], "model": "The clean cell has 262 atoms and is 12.2 × 12.2 Å in the plane. It repeats 18 Å of Si and 12 Å of amorphous SiO₂, with no vacuum. In the plane the Si has r²SCAN's lattice constant (a = 5.444 Å). The film is one small, fully bonded network of about 2.3 g/cm³, which stands in for the glass. It has six N atoms near interface 1 and three near interface 2, but its band edges and permittivity are taken as the pure oxide's. The channel's atoms with one, two and three bonds to O or N number 4, 4 and 2 at interface 1, and 4, 6 and 1 at interface 2. The cell is one of 48 networks that were annealed by switching bonds under a model of springs, with five H atoms on chosen sorts of site. The learned potential PET-MAD relaxed the lowest, and r²SCAN chose among eight for a low energy, a clean gap, a small field in the channel and a usual density. The cell was aged until 47 anneals and pushes with PET-MAD proposed nothing that r²SCAN put 0.01 eV lower. r²SCAN then relaxed its atoms and its period. A real interface has many local structures, and this is only one.", "method": "Plane-wave PAW DFT in our DFT code, with waves that fade out about a cutoff of 510 eV and end at 561, the one k-point (¼, ¼, ¼) and 0.01 eV of Gaussian smearing. The meta-GGA r²SCAN and the screened hybrid HSE06 each relaxed all the atoms, at a fixed lattice. The learned potential PET-MAD, which knows no charge, relaxed 11 starts of the bare defect and 48 with the passivant, and proposed their forms. Rough neutral single points, and then the relaxed states' orbitals, suggested which charges could be stable with the Fermi level between about -1.6 and 2.7 eV on HSE06's scale below. No charge past ±4 was tried, nor past ±2 in a cell that differs from the clean one only by an O atom or an added H. r²SCAN relaxed the likeliest forms, and any that were built by rule, with the charge +1, 0 or −1 when bare and 0 with the passivant. In each charge that the passivated one held, it also relaxed any new form among the lowest two that another learned potential found from those forms and 32 or more distortions. For the passivated defect that search had two rounds, whose starts and forms are counted together, repeats included. The second had more and other distortions, and handed up to twice as many forms to r²SCAN. HSE06 relaxed the lowest of them, and further starts. Each charge's lowest state was then solved again with a free spin and a search for lower electronic states. A charge counts only if it stays at the defect, and its periodic images are removed by this study's own solution of Komsa and Pasquarello's model for layered dielectrics. The single points are only of the charges that HSE06 holds. So small a cell can't show a shallow level. A layer's band edges are calculated apart, in the same functional on a k-mesh, and lined up by the potential at its inner atoms. They are the bulk material's, and lack a thin layer's confinement, though a monolayer's are those of the lone sheet. A crystal's have r²SCAN's shift from spin–orbit coupling, which nothing else has, and a glass's lie in the tails of its bands. No energy has vibrations or temperature.", "known_errors": "Against 10 measured activation energies of H₂'s reaction with dangling bonds and of the H's loss, with zero-point terms, HSE06 was 0.35 eV off on average (16% of their size). That missed our marks, but beat predicting no change between like cases. The others' mean misses were: HISS 0.36 eV (17%), r²SCAN 0.39 eV (18%). At the Si and Ge of a channel, its barriers counted from H₂ in the gas were on average 0.33 eV too low (21%), and its energies to free an H atom 0.48 eV too high (18%). Some of the measured barriers count from H₂ dissolved in the oxide, which could move that first error by 0.1 eV (6%) either way. Those are all in Si, SiGe, SiC or SiO₂, and no other material's, passivant's or step's energy was checked. r²SCAN's anharmonic X–H stretches were on average 2.6% from 12 measured ones, some of them on free surfaces. That failed our check, as it did no better between like cases than predicting no change. Against 10 measured levels of dangling bonds at Si and SiC under SiO₂, HSE06 was 0.58 eV off on average (28% of the gap). That failed our check, as it did no better between like cases than predicting no change. On Si its +1/0 levels were on average 0.31 eV too low (28%), and its 0/−1 levels 0.13 eV too high (12%). On SiC those of a C adatom over a second-layer C, which may not be the measured centre, were 2.01 eV too high (62%). Against 46 measured levels of main-group defects in bulk crystals, placed in the middle of such stacks' channels, HSE06 gave a value for 43, and was 0.13 eV off on average (7% of the gap). That missed our marks, but beat predicting no change between like cases. Against 24 measured levels of transition metals placed likewise, HSE06 was 0.18 eV off on average (13% of the gap). That passed our check. Against 9 measured levels in insulators, which are less surely assigned, HSE06 gave a value for 7, and was 0.54 eV off on average (8% of the insulator's calculated gap), mostly too low. That missed our marks, but beat predicting no change between like cases. Against 36 measured valence offsets at insulators, HSE06 was 0.73 eV off on average (36% of their size), mostly too low. That missed our marks, but beat predicting no change between like cases. HSE06's isotropic hyperfine couplings were a median of 22% from 9 measured ones. That missed our marks, but beat predicting no change between like cases. A 4×4 k-mesh moved r²SCAN's formation energies of seven defects by up to 0.03 eV (about 1%) in a stack on Si that is 12 Å wide, and a Si vacancy's by 0.18 eV (about 5%) in one of 11 Å. The search for forms had one round unless the method says two, and it can miss a lower one, above all in a glass. After one round, a harder search put some charge over 0.1 eV lower in r²SCAN in 18 of 70 random defects, by 0.55 eV on average (19% of those formation energies) and up to 1.3. After two, a third round did so in 8 of 50 others, by 0.47 eV on average (23% of those formation energies) and up to 1.0. A state with fewer than two unpaired electrons had our DFT code's light search for lower electronic states, and its standard one lowered none of 180 such states. In 139 defects, VASP's r²SCAN levels on the same structures differed by 0.02 eV on average (0.8% of the first layer's HSE06 gap). In 73 cases drawn at random, a wider search from another seed found a passivated form over 0.1 eV lower in r²SCAN for 21, by up to 3.44 eV (74% of its binding energy). In 69 cases, VASP's r²SCAN binding energy on the same structures differed by 0.03 eV on average (0.5%).", "notes": ["The stack was built round an H atom at this site, so a larger passivant may have less room than one that was there as the insulator grew.", "In each charge the search preferred forms in which the passivant stays as a cap on that atom. One with other bonds can be lower.", "Bare: The defect may have further levels in its own layer's wider gap, since a charge whose orbital lies in the bands of Si can't be kept on it here.", "Bare: At a level outside the gap of Si, one of the two charges would in time give its carrier to those bands. It stays at the defect here, since this thin cell's gap is wider or its own atoms hold it.", "With the passivant: No other charge was run, as no form had an orbital at the defect that could take one in that range. This cell can't show a shallow level.", "With the passivant: The defect may have further levels in its own layer's wider gap, since a charge whose orbital lies in the bands of Si can't be kept on it here."], "conventions": "Edges, levels and orbitals count from each functional's own valence edge of Si, where that layer comes nearest to the bare defect. A built-in field makes that edge vary with depth, which moves any energy that changes the charge. A binding energy is what it takes to remove the passivant, and a reaction energy is negative where passivation gives energy off. An energy at an edge or at mid-gap has the Fermi level there in Si, and each defect in its lowest held charge. Atoms keep their numbers in the clean stack, added ones follow those, and z runs across the layers. Each near atom is at its periodic image nearest the defect, so a bond may cross the cell's edge. An IAO charge is an atom's charge in our DFT code's intrinsic atomic orbitals.", "band_edges_eV": {"HSE06": {"Si": {"valence": 0.0, "conduction": 1.13}, "amorphous SiO₂": {"valence": -3.78, "conduction": 3.69}}, "HISS": {"Si": {"valence": 0.0, "conduction": 1.41}, "amorphous SiO₂": {"valence": -4.28, "conduction": 4.26}}, "TASK": {"Si": {"valence": 0.0, "conduction": 1.0}, "amorphous SiO₂": {"valence": -3.58, "conduction": 4.91}}, "r²SCAN": {"Si": {"valence": 0.0, "conduction": 0.76}, "amorphous SiO₂": {"valence": -3.2, "conduction": 3.16}}, "G₀W₀ from HSE06, in the bulk crystal, on HSE06's scale, with no like correction to the defect's levels": {"known_error": "G₀W₀'s edges aren't shown to be better than the hybrids'. It has no vertex terms or vibrations, its gap of Si is 1.41 eV, or 26% over the 1.12 measured at room temperature, and a start from r²SCAN made seven crystals' gaps 6 to 15% narrower.", "Si": {"valence": -0.55, "conduction": 0.86}}}, "binding_energy_eV": {"against a free OH radical": {"with both in charge 0": {"HSE06": 2.52, "HISS": 2.5}, "at the valence edge": {"HSE06": 2.29, "HISS": 2.5, "r²SCAN": 2.0}, "at mid-gap": {"HSE06": 1.72, "HISS": 1.84, "r²SCAN": 1.62}, "at the conduction edge": {"HSE06": 1.16, "HISS": 1.14, "r²SCAN": 1.24}}}, "reaction_energy_at_mid-gap_eV": {"exchanging atoms with O₂ molecules and H₂ molecules": {"HSE06": -1.33, "HISS": -1.61, "r²SCAN": -1.17}, "from H₂O, giving off 1/2 H₂": {"HSE06": 1.28, "HISS": 1.14, "r²SCAN": 1.32}}, "effect on the gap of Si": {"bare, it has the charge −1 across the gap, as a fixed charge or an ionised acceptor; with the passivant, it is neutral across the gap": ["HSE06", "r²SCAN"], "bare, it has a deep level in the gap; with the passivant, it is neutral across the gap": ["HISS"]}, "lowest_held_charges_as_the_Fermi_level_rises_through_that_gap": {"bare": {"HSE06": ["−1"], "HISS": ["0", "−1"], "TASK": ["−1"], "r²SCAN": ["−1"]}, "passivated": {"HSE06": ["0"], "HISS": ["0"], "r²SCAN": ["0"]}}, "charge_transition_levels_eV": {"bare": {"0/−1": {"HSE06": -0.24, "HISS": 0.05, "TASK": -0.67}}, "passivated": "No deep level was found."}, "agreement_of_the_functionals": {"spread_of_the_binding_energy_at_mid-gap": "0.22 eV, or 13% of HSE06's binding energy", "all_give_the_reaction_with_the_elements_one_sign": true, "all_give_one_effect_on_the_gap": false}, "bare_at_mid-gap_in_HSE06": [{"charge": "−1", "net_spin_moment_mu_B": 0, "atoms": [{"atom": "N145", "bonds_angstrom": {"Si170": 1.624, "Si167": 1.627}, "bond_angles_degrees": [130.2], "iao_charge": -1.23, "iao_charge_in_the_clean_stack": -1.08}], "largest_move_of_a_host_atom_angstrom": {"within 5 Å": 0.13, "beyond": 0.07}, "localised_orbitals": [{"eV": -0.9, "spin": "both", "filling": 1.0, "share_on_the_near_atoms": 0.63, "largest_shares": {"N145": 0.45}}, {"eV": -0.71, "spin": "both", "filling": 1.0, "share_on_the_near_atoms": 0.46, "largest_shares": {"N145": 0.33}}, {"eV": -0.67, "spin": "both", "filling": 1.0, "share_on_the_near_atoms": 0.43, "largest_shares": {"N145": 0.27}}], "included_correction_for_periodic_images_eV": 0.13}], "passivated_in_HSE06": [{"charge": "0", "net_spin_moment_mu_B": 0, "atoms": [{"atom": "O263", "bonds_angstrom": {"H264": 0.968, "N145": 1.415}, "bond_angles_degrees": [106.3], "iao_charge": -0.49}, {"atom": "H264", "bonds_angstrom": {"O263": 0.968}, "iao_charge": 0.38}, {"atom": "N145", "bonds_angstrom": {"O263": 1.415, "Si167": 1.71, "Si170": 1.719}, "bond_angles_degrees": [110.0, 114.5, 135.0], "iao_charge": -0.71, "iao_charge_in_the_clean_stack": -1.08}], "new_bonds_angstrom": {"N145–O263": 1.42, "O263–H264": 0.97}, "largest_move_of_a_host_atom_angstrom": {"within 5 Å": 0.37, "beyond": 0.06}, "localised_orbitals": [{"eV": -3.07, "spin": "both", "filling": 1.0, "share_on_the_near_atoms": 0.47, "largest_shares": {"O263": 0.25, "N145": 0.08}}, {"eV": -2.09, "spin": "both", "filling": 1.0, "share_on_the_near_atoms": 0.35, "largest_shares": {"N145": 0.19, "O263": 0.06}}], "included_correction_for_periodic_images_eV": 0.0, "near_atoms_angstrom": {"O263": [-0.42, 0.13, 0.22], "H264": [-0.47, 0.21, -0.74], "N145": [0.89, -0.33, 0.52], "Si167": [2.01, 0.93, 0.31], "Si170": [1.0, -2.02, 0.81], "O256": [-1.28, 0.57, -2.21], "O261": [1.65, 1.76, -1.04], "O259": [0.84, -2.79, -0.61], "O188": [-0.08, 1.17, 2.8], "O242": [-2.39, 0.08, 1.94], "O231": [0.44, -1.33, -2.77], "O217": [-2.61, -1.85, -0.02], "O193": [-0.14, -2.68, 1.76], "O224": [2.07, 1.96, 1.57], "Si154": [-3.27, -0.58, 0.77], "O257": [3.42, 0.18, 0.23], "Si153": [-0.49, -0.21, -3.44], "Si149": [-2.85, 1.04, -1.9], "Si4": [-1.52, 0.55, 3.22], "O237": [2.42, -2.23, 1.57], "N144": [-3.64, 0.63, -0.41]}}], "hydrogen's_vibrations_in_r²SCAN": {"charge": "0", "stretches_with_only_that_bond's_atoms_moving_per_cm": [{"bond": "O263–H264", "length_angstrom": 0.972, "with_H": {"harmonic": 3588, "anharmonic_fundamental": 3371}, "with_D": {"harmonic": 2612, "anharmonic_fundamental": 2497}}]}, "higher_forms_with_the_passivant": {"charge 0": {"r²SCAN": [{"eV_higher": 0.12, "net_spin_moment_mu_B": 0, "new_bonds_angstrom": {"N145–O263": 1.44, "O263–H264": 0.97}}]}}, "run_times": ["r²SCAN relaxation in our DFT code, 5 runs (261 to 262 atoms): 54 to 334 s each on 16 vCPUs (AMD EPYC).", "search of the defect's forms with the learned potential PET-MAD, 3 runs (261 to 263 atoms): 152 to 547 s each on 16 vCPUs (AMD EPYC, Intel Xeon).", "r²SCAN single point with a search for lower states in our DFT code, 2 runs (261 to 262 atoms): 115 to 116 s each on 16 vCPUs (AMD EPYC).", "r²SCAN rough single points on the proposed forms in our DFT code, 4 runs (261 to 263 atoms): 41 to 151 s each on 16 vCPUs (AMD EPYC, AMD EPYC 9755, Intel Xeon).", "HSE06 relaxation in our DFT code, 3 runs (261 to 262 atoms): 17 to 28 s each on one H200.", "HSE06 single point with a search for lower states in our DFT code, 3 runs (261 to 262 atoms): 33 to 53 s each on one H200.", "HSE06 relaxation in our DFT code, 2 runs (261 to 263 atoms): 22 to 28 s each on one H100.", "HISS single point with a search for lower states in our DFT code, 3 runs (261 to 262 atoms): 62 to 87 s each on one H200.", "TASK single point with a search for lower states in our DFT code, 3 runs (261 to 262 atoms): 135 to 449 s each on 16 vCPUs (AMD EPYC).", "r²SCAN relaxation in our DFT code, 4 runs (263 atoms): 12 to 15 s each on one H100.", "relaxations with a learned potential, and not DFT, 2 runs (263 atoms): 4 to 8 s each on one shared H100.", "r²SCAN single point with a search for lower states in our DFT code (263 atoms): 13 s on one H100.", "HSE06 single point with a search for lower states in our DFT code (263 atoms): 38 s on one H100.", "HISS single point with a search for lower states in our DFT code (263 atoms): 52 s on one H100.", "r²SCAN displacements of hydrogen in our DFT code (263 atoms): 438 s on 16 vCPUs (AMD EPYC 9755)."]}